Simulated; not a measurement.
{"formula": "AlPS4", "space_group": "P-42c", "property": "phonon spectrum", "method": {"name": "harmonic phonons by finite displacements in r²SCAN+rVV10", "program": "The DFT code for the forces and phonopy 4.13 for the interpolation, with our own scripts for the force constants and sums", "known_error": "In our tests of r²SCAN on insulators without moments, the highest optical frequency at Γ, without any longitudinal shift, was typically 1.3% from the measured one (91 crystals) and the entropy at 298 K 1.2% (62), with nine in ten within about 6 and 4%, but one soft polar mode was 30% too low."}, "notes": ["The force constants are from frozen waves at 8 distinct wavevectors, on a superlattice that is at least 16 Å across.", "The LO–TO splitting is from Born charges and ε∞ found by perturbation theory with r²SCAN.", "The optical frequencies at Γ are without the shift of the longitudinal modes.", "The sums over the modes are given whether or not the crystal survives to each temperature, and leave out anharmonicity and thermal expansion.", "An instability between the calculated wavevectors could be missed, as could a weak one to a uniform strain.", "The Debye temperature is that of a Debye spectrum with the same mean frequency, and can lie far from the usual one, which rests on the sound waves.", "The dispersion's lines are in the reciprocal axes of the conventional cell, and run from Γ up to the wave that doubles the primitive cell. A point with * is interpolated, which is least sure for the lowest branches, and can make a real mode imaginary. At ζ = 0 the longitudinal modes have their shift for that direction.", "The remaining notes are on the crystal's structure and ground state.", "The gap in r²SCAN+rVV10 is typically 20 to 30% too narrow, by our tests."], "structure": {"cell": {"a": 5.678, "c": 8.967}, "sites": [["Al", "2a", 0, 0, 0.25], ["P", "2b", 0.5, 0, 0.25], ["S", "8n", 0.2042, 0.2764, 0.6235]], "relaxed_in": "r²SCAN+rVV10", "starting_structure": "a calculated one from the Materials Project"}, "values": {"has_imaginary_modes": false, "highest_frequency_cm-1": 599, "optical_frequencies_at_gamma_cm-1": [67, 67, 70, 77, 77, 130, 132, 132, 142, 144, 153, 210, 210, 212, 228, 340, 340, 348, 348, 388, 390, 392, 392, 426, 426, 449, 449, 560, 571, 571, 582, 597, 597], "highest_longitudinal_frequency_at_gamma_cm-1": 599, "frequencies_at_zone_boundary_cm-1": {"X": [30, 53, 55, 57, 57, 75, 94, 98, 100, 136, 139, 140, 144, 204, 210, 218, 227, 228, 231, 340, 348, 388, 389, 393, 395, 397, 415, 425, 449, 533, 562, 570, 580, 586, 590, 592], "Z": [35, 35, 48, 48, 49, 49, 83, 83, 132, 132, 139, 139, 148, 148, 210, 210, 221, 221, 340, 340, 348, 348, 390, 390, 392, 392, 426, 426, 449, 449, 573, 573, 582, 582, 593, 593], "R": [43, 44, 50, 55, 64, 69, 97, 98, 101, 136, 137, 143, 144, 204, 211, 221, 225, 225, 231, 340, 348, 386, 390, 393, 395, 397, 415, 425, 449, 534, 566, 568, 574, 585, 590, 591], "M": [64, 69, 72, 72, 85, 87, 95, 99, 99, 100, 139, 139, 200, 207, 221, 221, 224, 224, 234, 234, 385, 388, 393, 397, 397, 398, 414, 414, 525, 525, 569, 572, 580, 580, 580, 589], "A": [66, 66, 71, 71, 88, 88, 98, 98, 101, 101, 138, 138, 202, 202, 223, 223, 225, 225, 232, 232, 387, 387, 395, 395, 397, 397, 414, 414, 526, 526, 571, 571, 580, 580, 584, 584]}, "dispersion_cm-1": {"(ζ, 0, 0)": {"ζ = 0": [0, 0, 0, 67, 68, 70, 77, 77, 130, 133, 134, 142, 145, 153, 210, 210, 212, 228, 340, 341, 348, 348, 388, 389, 392, 393, 426, 426, 449, 506, 560, 571, 582, 582, 597, 599], "ζ = 1/4*": [25, 32, 51, 57, 70, 76, 87, 114, 116, 118, 135, 138, 143, 150, 211, 215, 220, 229, 291, 341, 349, 376, 388, 392, 393, 395, 421, 426, 450, 522, 560, 572, 580, 584, 594, 595], "ζ = 1/2": [30, 53, 55, 57, 57, 75, 94, 98, 100, 136, 139, 140, 144, 204, 210, 218, 227, 228, 231, 340, 348, 388, 389, 393, 395, 397, 415, 425, 449, 533, 562, 570, 580, 586, 590, 592]}, "(ζ, ζ, 0)": {"ζ = 0": [0, 0, 0, 67, 68, 70, 77, 77, 130, 133, 134, 142, 145, 153, 210, 210, 212, 228, 340, 341, 348, 348, 388, 389, 392, 393, 426, 426, 449, 506, 560, 571, 582, 582, 597, 599], "ζ = 1/4": [44, 49, 59, 59, 80, 84, 114, 116, 119, 119, 121, 125, 142, 147, 217, 219, 224, 231, 290, 291, 375, 377, 390, 393, 395, 395, 416, 420, 488, 514, 563, 576, 580, 582, 590, 591], "ζ = 1/2": [64, 69, 72, 72, 85, 87, 95, 99, 99, 100, 139, 139, 200, 207, 221, 221, 224, 224, 234, 234, 385, 388, 393, 397, 397, 398, 414, 414, 525, 525, 569, 572, 580, 580, 580, 589]}, "(0, 0, ζ)": {"ζ = 0": [0, 0, 0, 67, 67, 70, 77, 77, 133, 133, 136, 142, 145, 153, 210, 210, 212, 228, 340, 340, 348, 348, 389, 390, 392, 392, 426, 426, 449, 449, 571, 571, 582, 583, 597, 597], "ζ = 1/4*": [21, 21, 26, 60, 60, 64, 81, 81, 132, 132, 137, 141, 145, 151, 210, 210, 215, 226, 340, 340, 348, 348, 390, 390, 392, 392, 426, 426, 449, 449, 572, 572, 582, 583, 595, 595], "ζ = 1/2": [35, 35, 48, 48, 49, 49, 83, 83, 132, 132, 139, 139, 148, 148, 210, 210, 221, 221, 340, 340, 348, 348, 390, 390, 392, 392, 426, 426, 449, 449, 573, 573, 582, 582, 593, 593]}}, "density_of_states": {"bin_width_cm-1": 40, "percent_of_modes": [2, 13, 10, 12, 1, 12, 1, 2, 3, 15, 6, 2, 2, 2, 17]}, "mean_frequency_cm-1": 291, "mean_frequency_by_element_cm-1": {"Al": 324, "P": 409, "S": 253}, "debye_temperature_of_the_mean_frequency_K": 558, "widest_gap_cm-1": 26, "branch_groups": [{"branches": 20, "range_cm-1": [0, 341], "kinetic_energy_percent": {"S": 77, "Al": 12, "P": 11}}, {"branches": 6, "range_cm-1": [348, 398], "kinetic_energy_percent": {"S": 64, "Al": 29}}, {"branches": 2, "range_cm-1": [414, 426], "kinetic_energy_percent": {"S": 95}}, {"branches": 2, "range_cm-1": [449, 534], "kinetic_energy_percent": {"Al": 53, "S": 35, "P": 12}}, {"branches": 6, "range_cm-1": [560, 599], "kinetic_energy_percent": {"P": 52, "S": 37, "Al": 11}}], "zero_point_energy_meV_per_atom": 54.1, "vibrational_free_energy_meV_per_atom": {"50 K": 54, "100 K": 50, "200 K": 36, "298 K": 13, "600 K": -94, "1000 K": -294}, "vibrational_entropy_J_per_K_mol_atoms": {"50 K": 3.4, "100 K": 8.9, "200 K": 18.4, "298 K": 25.9, "600 K": 41.5, "1000 K": 53.8}, "isochoric_heat_capacity_J_per_K_mol_atoms": {"50 K": 5.6, "100 K": 10.5, "200 K": 17.1, "298 K": 20.5, "600 K": 23.6, "1000 K": 24.4}, "isochoric_specific_heat_at_298_K_J_per_g_K": 0.659, "mean_on_site_force_constant_N_per_m": {"Al": 218, "P": 381, "S": 174}, "rms_displacement_along_one_axis_at_298_K_Å": {"Al": 0.14, "P": 0.123, "S": 0.148}, "rms_displacement_along_one_axis_at_0_K_Å": {"Al": 0.06, "P": 0.051, "S": 0.062}, "rms_displacement_by_axis_at_298_K_Å": {"Al": {"c": 0.163, "perpendicular to c": 0.126}, "P": {"c": 0.138, "perpendicular to c": 0.114}, "S": {"c": 0.165, "perpendicular to c": 0.138}}}, "ground_state": {"method": "r²SCAN+rVV10", "program": "dft", "energy_above_hull_meV_per_atom": 0, "magnetic_order": "none"}, "notes_on_the_results": {"notes": ["The zone's boundary is listed only where a wave doubles the cell. The softest mode there has 77% of its kinetic energy on S, 12% on Al and 11% on P, and moves the atoms mostly perpendicular to c. S moves furthest."]}, "run_times": {"this_property": ["r²SCAN+rVV10 single point (12 atoms, 64 k-points): 12 s on 4 vCPUs (AMD EPYC).", "r²SCAN+rVV10 single point, 65 runs: from 6 s (12 atoms, 64 k-points) to 23 s (48 atoms, 16 k-points) on 16 vCPUs, summing to 15 min.", "r²SCAN DFPT permittivity and Born charges with their ground state (12 atoms, 36 k-points, further k-points of its own for the field's response): 9 s on 16 vCPUs (Intel Xeon).", "phonopy, phonon spectrum and thermal properties from given force constants (12 atoms): 2 s on 4 vCPUs (AMD EPYC).", "phonopy, phonon density of states from given force constants (12 atoms): 2 s on 4 vCPUs (AMD EPYC).", "phonopy, phonon dispersion from given force constants (12 atoms): 2 s on 4 vCPUs (AMD EPYC).", "Together these used 4.0 vCPU-hours."]}}